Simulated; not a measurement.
{"formula": "Zr3Fe5Co3Al", "space_group": "R3m", "property": "relaxed structure and formation energy", "method": {"name": "r²SCAN", "program": "dft", "known_error": "On magnetic metals in our tests, it missed measured formation enthalpies by 0.08 eV per atom and volumes by 2% on average. Its competing phases and elements may have used any of our builds. Put on one zero, their energies agreed within 0.13 meV per atom in nine of ten, but about one magnetic run in fifty ended in another state."}, "notes": ["A learned potential took the relaxation's first steps, and DFT finished it. No distortion of lower symmetry was looked for, except any that an order of spins or orbitals brings, so the crystal may be unstable against one.", "The hull is built from a list of measured and predicted phases of these elements, in the same method. Most of those were relaxed by a learned potential and then loosely by DFT, which in a few left the potential's cell as it was.", "In our tests the cohesive energies of 22 transition metals missed by 0.4 eV per atom on average, and a compound carries its elements' errors in proportion.", "The states at the Fermi level are averaged over about 0.1 eV.", "A label such as Zr1 counts that element's sites, in the structure's order.", "Our list of phases has no other structure of this formula, so none was compared.", "r²SCAN puts the magnetic metals Cr, Fe and Co too low in energy beside many of their compounds, so one that has been made can seem unstable, most of all where that element is among its competing phases. In our tests, the formation energies of CoSb, Co₂P, Zr₂Co, HfCo₂, FeGe, FeSi and Cr₃Si lay about 0.1 to 0.2 eV per atom above measured ones, but those of Pt's alloys with Cr or Fe (CrPt₃, FePt, FePt₃ and Fe₃Pt) lay about as far below.", "r²SCAN can give a metal moments that are too large, or that the real one lacks, and can choose the wrong order."], "values": {"formation_energy_eV_per_atom": -0.223, "energy_above_hull_meV_per_atom": 84, "cohesive_energy_eV_per_atom": 5.07, "band_gap_eV": 0.0, "states_at_fermi_level_per_eV_per_atom": 0.68, "unenhanced_sommerfeld_coefficient_mJ_per_K2_per_mol_of_atoms": 1.61, "density_g_per_cm3": 7.47, "volume_Å3_per_atom": 14.02, "magnetic_order": "ferrimagnetic", "kind_of_order_is_decided_in_this_method": true, "net_moment_μB_per_formula_unit": 13.08, "dimensions_of_bonding": 3, "is_polar": true, "nearest_neighbours_Å": {"Fe–Co": 2.41, "Fe–Fe": 2.46, "Co–Al": 2.82, "Zr–Fe": 2.82, "Zr–Co": 2.88}, "neighbours": {"Zr1": "6 Fe (3 at 2.82 and 3 at 2.88 Å), 6 Co at 2.89 Å, 3 Al at 2.99 Å and 1 Zr at 3.00 Å", "Zr2": "6 Co at 2.88 Å, 6 Fe (3 at 2.89 and 3 at 2.93 Å) and 4 Zr (1 at 3.00 and 3 at 3.06 Å)", "Zr3": "9 Fe (6 at 2.85 and 3 at 2.91 Å), 1 Al at 2.95 Å, 3 Co at 2.98 Å and 3 Zr at 3.06 Å", "Fe1": "3 Co at 2.41 Å, 3 Fe at 2.46 Å, 3 Zr at 2.88 Å and 3 Al at 2.89 Å [icosahedron]", "Fe2": "3 Co at 2.44 Å, 3 Fe at 2.50 Å and 6 Zr (3 at 2.89 and 3 at 2.91 Å) [icosahedron]", "Fe3": "6 Fe (3 at 2.46, 2 at 2.47 and 1 at 2.50 Å), 4 Zr (1 at 2.82, 2 at 2.85 and 1 at 2.93 Å) and 2 Al at 2.89 Å [icosahedron]", "Co": "2 Fe at 2.41 and 2.44 Å, 4 Co (2 at 2.45 and 2 at 2.48 Å), 1 Al at 2.82 Å and 5 Zr (2 at 2.88, 2 at 2.89 and 1 at 2.98 Å) [icosahedron]", "Al": "3 Co at 2.82 Å, 9 Fe at 2.89 Å and 4 Zr (1 at 2.95 and 3 at 2.99 Å)"}, "lowest_mixture_of_other_formulas": [{"formula": "ZrFe2", "space_group": "Fd-3m", "share_of_atoms": 0.5, "formation_energy_eV_per_atom": -0.199, "structure_is_from": "the Materials Project"}, {"formula": "Co2ZrAl", "space_group": "Fm-3m", "share_of_atoms": 0.333, "formation_energy_eV_per_atom": -0.513, "structure_is_from": "the Materials Project"}, {"formula": "FeCo", "space_group": "Pm-3m", "share_of_atoms": 0.167, "formation_energy_eV_per_atom": -0.219, "structure_is_from": "the Materials Project"}], "energy_above_that_mixture_meV_per_atom": 84}, "structure": {"cell": {"a": 4.929, "c": 23.99}, "sites": [["Zr", "3a", 0, 0, 0], ["Zr", "3a", 0, 0, 0.125], ["Zr", "3a", 0, 0, 0.5052], ["Fe", "3a", 0, 0, 0.3154], ["Fe", "3a", 0, 0, 0.8126], ["Fe", "9b", 0.1666, 0.8334, 0.8983], ["Co", "9b", 0.168, 0.832, 0.3964], ["Al", "3a", 0, 0, 0.628]], "relaxed_in": "r²SCAN", "before_relaxation": {"source": "a calculated one, made by putting other elements into a structure from the Materials Project or the Crystallography Open Database and relaxing it with the learned potential PET-OMat", "space_group": "R3m", "cell": {"a": 4.893, "c": 23.659}, "sites": [["Zr", "3a", 0, 0, 0], ["Zr", "3a", 0, 0, 0.1255], ["Zr", "3a", 0, 0, 0.5047], ["Fe", "3a", 0, 0, 0.3153], ["Fe", "3a", 0, 0, 0.8142], ["Fe", "9b", 0.1672, 0.8328, 0.8991], ["Co", "9b", 0.1683, 0.8317, 0.3972], ["Al", "3a", 0, 0, 0.629]]}}, "notes_on_the_results": {"notes": ["The formation energy is relative to ω-Zr (lower in r²SCAN than its usual form), ferromagnetic bcc Fe, ferromagnetic fcc Co (lower in r²SCAN than its usual form) and fcc Al."]}, "run_times": {"relaxation_and_ground_state": ["The learned potential PET-OMat, first guess at the structure, which DFT may not use (12 atoms): 7 s on 4 vCPUs (AMD EPYC).", "r²SCAN single point, 2 runs (12 atoms, spin-polarised): 48 s (64 k-points) and 64 s (196 k-points, light settings) on 4 vCPUs.", "r²SCAN relaxation (12 atoms, 256 k-points, spin-polarised, 6 steps): 60 s on 4 vCPUs (Intel Xeon 6975P-C).", "r²SCAN relaxation, 2 runs (spin-polarised): 39 s (24 atoms, 128 k-points, 6 steps) and 49 s (12 atoms, 256 k-points, 5 steps) on 16 vCPUs (AMD EPYC).", "r²SCAN single point, 12 runs: from 18 s (12 atoms, 196 k-points, light settings) to 3.3 min (24 atoms, 128 k-points, spin-polarised, light settings) on 4 vCPUs, summing to 10 min.", "r²SCAN single point, 11 runs (spin-polarised): from 15 s (24 atoms, 98 k-points, light settings) to 44 s (24 atoms, 392 k-points) on 16 vCPUs (AMD EPYC), summing to 4.2 min.", "r²SCAN single point with band energies (12 atoms, 784 k-points, bands at 150 k-points, spin-polarised): 2.8 min on 4 vCPUs (AMD EPYC).", "Together these used 2.6 vCPU-hours."]}}